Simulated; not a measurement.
{"formula": "VNiP2", "space_group": "Pnma", "property": "Bader charges", "method": {"name": "r²SCAN, with Bader's analysis of the density", "program": "our DFT code", "known_error": "In our tests on over 100 crystals, our DFT code's and VASP's mean charges of an element differed by 0.01 e in the median, and by about 0.3 e at most, in perchlorates, where our DFT code's match a calculation with all the electrons."}, "notes": ["Sites are numbered by element in the order of the structure's list, and are given only where an element's atoms differ by 0.05 e or more.", "A Bader charge is not an oxidation state: in a salt it's usually smaller, and in an alloy it also counts how the atoms share the space.", "Our own script averages the atoms' charges, and gives any maximum of the density on a bond between two like atoms of a non-metal or metalloid to those atoms.", "Electrons between the atoms, as in an electride, count as an atom's unless the density has a maximum there."], "structure": {"cell": {"a": 5.202, "b": 3.204, "c": 11.737}, "sites": [["V", "4c", 0.0117, 0.25, 0.1693], ["Ni", "4c", 0.0104, 0.25, 0.4126], ["P", "4c", 0.1524, 0.25, 0.6983], ["P", "4c", 0.1799, 0.25, 0.9634]], "relaxed_in": "r²SCAN", "starting_structure": "a calculated one from the Alexandria database"}, "values": {"mean_charges_e": {"V": 1.2, "Ni": 0.1, "P": -0.65}, "charges_of_unlike_sites_e": {"P1": -0.74, "P2": -0.56}, "mean_basin_volumes_Å3": {"V": 8.9, "Ni": 10.3, "P": 14.9}}, "ground_state": {"method": "r²SCAN", "program": "our DFT code", "energy_above_hull_meV_per_atom": 5, "magnetic_order": "none"}, "run_times": {"this_property": ["Our DFT code, r²SCAN single point with Bader charges (16 atoms, 462 k-points): 21 s on 16 vCPUs (AMD EPYC)."]}}